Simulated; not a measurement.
{"formula": "Mn2AuGa", "space_group": "P4/mmm", "property": "relaxed structure and formation energy", "method": {"name": "r²SCAN", "program": "our DFT code", "known_error": "On magnetic metals in our tests, it missed measured formation enthalpies by 0.08 eV per atom and volumes by 2% on average. Its competing phases and elements may have used any of our builds. Put on one zero, their energies agreed within 0.13 meV per atom in nine of ten, but about one magnetic run in fifty ended in another state."}, "notes": ["A learned potential took the relaxation's first steps, and DFT finished it. No distortion of lower symmetry was looked for, except any that an order of spins or orbitals brings, so the crystal may be unstable against one.", "The values with spin–orbit coupling rest on a further run, with no atom moved and the spins started along c. All the others leave it out. In our tests on six compounds, our DFT code and VASP differed by 0.01 eV per atom on average in the coupling's effect on the formation energy.", "The hull is built from a list of measured and predicted phases of these elements, in the same method. Most of those were relaxed by a learned potential and then loosely by DFT, which in a few left the potential's cell as it was.", "In our tests the cohesive energies of 22 transition metals missed by 0.4 eV per atom on average, and a compound carries its elements' errors in proportion.", "The states at the Fermi level are averaged over about 0.1 eV.", "The formation energy is relative to antiferromagnetic δ-Mn (lower in r²SCAN than its usual form), fcc Au and α-Ga.", "Our list of phases has no other structure of this formula, so none was compared.", "r²SCAN can give a metal moments that are too large, or that the real one lacks, and can choose the wrong order.", "r²SCAN's large moments on Mn made several metals' volumes over 5% too large in our tests."], "structure": {"cell": {"a": 4.081, "c": 3.719}, "sites": [["Mn", "2e", 0, 0.5, 0.5], ["Au", "1a", 0, 0, 0], ["Ga", "1c", 0.5, 0.5, 0]], "relaxed_in": "r²SCAN", "before_relaxation": {"source": "a calculated one from the Alexandria database", "space_group": "P4/mmm", "cell": {"a": 3.916, "c": 3.856}, "sites": [["Mn", "2e", 0, 0.5, 0.5], ["Au", "1a", 0, 0, 0], ["Ga", "1c", 0.5, 0.5, 0]]}}, "values": {"formation_energy_eV_per_atom": -0.27, "energy_above_hull_meV_per_atom": 25, "cohesive_energy_eV_per_atom": 3.45, "band_gap_eV": 0.0, "states_at_fermi_level_per_eV_per_atom": 0.36, "unenhanced_sommerfeld_coefficient_mJ_per_K2_per_mol_of_atoms": 0.86, "density_g_per_cm3": 10.09, "volume_Å3_per_atom": 15.49, "magnetic_order": "antiferromagnetic", "kind_of_order_is_decided_in_this_method": true, "net_moment_μB_per_formula_unit": 0.0, "formation_energy_with_spin_orbit_eV_per_atom": -0.286, "band_gap_with_spin_orbit_eV": 0.0, "states_at_fermi_level_with_spin_orbit_per_eV_per_atom": 0.37, "dimensions_of_bonding": 3, "is_polar": false, "nearest_neighbours_Å": {"Mn–Au": 2.76, "Mn–Ga": 2.76}, "neighbours": {"Mn": "4 Au at 2.76 Å, 4 Ga at 2.76 Å and 4 Mn at 2.89 Å [cuboctahedron]", "Au": "8 Mn at 2.76 Å and 4 Ga at 2.89 Å [cuboctahedron]", "Ga": "8 Mn at 2.76 Å and 4 Au at 2.89 Å [cuboctahedron]"}, "shortest_distances_of_other_pairs_Å": {"Au–Au": 3.72, "Ga–Ga": 3.72}, "lowest_mixture_of_other_formulas": [{"formula": "Mn2Au", "space_group": "I4/mmm", "share_of_atoms": 0.562, "formation_energy_eV_per_atom": -0.344, "structure_is_from": "the Materials Project"}, {"formula": "MnGa", "space_group": "P4/mmm", "share_of_atoms": 0.25, "formation_energy_eV_per_atom": -0.236, "structure_is_from": "the Materials Project"}, {"formula": "AuGa2", "space_group": "Fm-3m", "share_of_atoms": 0.188, "formation_energy_eV_per_atom": -0.225, "structure_is_from": "the Materials Project"}], "energy_above_that_mixture_meV_per_atom": 25}, "run_times": {"relaxation_and_ground_state": ["The learned potential PET-OMat, first guess at the structure, which DFT may not use (4 atoms): 8 s on 4 vCPUs (AMD EPYC).", "Our DFT code, r²SCAN single point, 27 runs (spin-polarised): from 5 s (4 atoms, 490 k-points, light settings) to 41 s (8 atoms, 720 k-points) on 4 vCPUs (Intel Xeon), summing to 6.1 min.", "Our DFT code, r²SCAN single point (16 atoms, 350 k-points, spin-polarised): 27 s on 16 vCPUs (Intel Xeon).", "Our DFT code, r²SCAN relaxation (4 atoms, 600 k-points, spin-polarised, 6 steps): 23 s on 4 vCPUs (Intel Xeon).", "Our DFT code, r²SCAN relaxation, 5 runs (spin-polarised): from 12 s (4 atoms, 3,380 k-points, 6 steps) to 48 s (16 atoms, 160 k-points, 9 steps) on 16 vCPUs, summing to 1.8 min.", "Our DFT code, r²SCAN single point with band energies (16 atoms, 350 k-points, bands at 99 k-points, spin-polarised): 30 s on 16 vCPUs (AMD EPYC).", "Our DFT code, r²SCAN single point with density of states (16 atoms, 108 k-points, 864-point k-mesh for the density of states, spin-polarised): 17 s on 16 vCPUs (AMD EPYC).", "Our DFT code, r²SCAN+SOC single point with density of states (16 atoms, 108 k-points, 864-point k-mesh for the density of states): 1.8 min on 16 vCPUs (Intel Xeon).", "Together these used 1.7 vCPU-hours."]}}